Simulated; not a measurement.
{"formula": "Zr12Co6In", "space_group": "Im-3", "property": "magnetic ground state among collinear orders", "method": {"name": "r²SCAN", "program": "dft", "known_error": "On metals of V to Ni other than oxides and halides in our tests, it told rightly whether a magnet has a net moment or is an antiferromagnet in 82 of 96, made strong magnets' net moments 14% too large on average, and gave moments to 13 of 22 that have no magnetic order. Its competing phases and elements may have used any of our builds. Put on one zero, their energies agreed within 0.13 meV per atom in nine of ten, but about one magnetic run in fifty ended in another state."}, "notes": ["r²SCAN puts the magnetic metals Cr, Fe and Co too low in energy beside many of their compounds, so one that has been made can seem unstable, most of all where that element is among its competing phases."], "values": {"magnetic_order": "none", "kind_of_order_is_decided_in_this_method": true, "net_moment_μB_per_formula_unit": 0.0}, "structure": {"cell": {"a": 9.009}, "sites": [["Zr", "24g", 0, 0.1862, 0.3037], ["Co", "12e", 0.1376, 0, 0.5], ["In", "2a", 0, 0, 0]], "relaxed_in": "r²SCAN", "starting_structure": "a calculated one from the Alexandria database"}, "ground_state": {"method": "r²SCAN", "program": "dft", "energy_above_hull_meV_per_atom": 105}, "notes_on_the_results": {"notes": ["No lower state came from starting with parallel or opposed spins. The first, coarse run had moments, which died in the relaxation."]}}